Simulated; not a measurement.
{"title": "Selective deposition: MoCl₅ [molybdenum pentachloride] on a layer of the inhibitor triazole [1,2,4-triazole] on amorphous Al₂O₃ with 7.2 OH per nm²", "layer": {"each_molecule_binds_by": "triazole + OH* → C₂H₂N₃* + H₂O", "molecules_in_the_full_cell": 3, "molecules_per_nm2": 2.7, "note": "The layer is taken as given here, whether or not it would form and last at a process's temperature. Its groups differ in their H atoms, and by their shortest bonds the cell has 2 C₂H₂N₃ and 1 C₂H₃N₃."}, "notation": "A star marks what is bound to the surface, and an inhibitor's group is written as its formula in square brackets.", "series": [{"series": "Selective deposition: MoCl₅ [molybdenum pentachloride] on a layer of triazole [1,2,4-triazole] on each surface", "what_changes": "the surface"}, {"series": "Selective deposition: each precursor on a layer of triazole [1,2,4-triazole] on amorphous Al₂O₃ with 7.2 OH per nm²", "what_changes": "the precursor"}, {"series": "Selective deposition: MoCl₅ [molybdenum pentachloride] on a layer of each inhibitor on amorphous Al₂O₃ with 7.2 OH per nm²", "what_changes": "the inhibitor"}], "method": {"slab": "The slab was cut from a glass that the learned potential PET-MAD-S 1.6 quenched from the melt, and that r²SCAN+rVV10 relaxed to zero stress. Its lower part is held, and carries three split water molecules. That potential placed the water, and annealed the slab, and r²SCAN+rVV10 then chose among several forms. Learned potentials proposed the layer's packing. For this record DFT relaxed all but the 52 held atoms of the slab's 126 (Al₃₆C₆H₁₇N₉O₅₈), in a periodic cell of 10.36 by 10.70 Å at 90° (1.11 nm²) that is 30 Å high. Those atoms and that height are the full layer's.", "dft": "Plane-wave PAW DFT, with a cutoff of 540 eV (around which the plane waves fade out), the Γ point alone, Gaussian smearing of 0.01 eV and a dipole correction. Each gas is one molecule in a box, at the same cutoff. Structures were converged on r²SCAN+rVV10's own forces, to 0.05 eV/Å, or at worst 0.1, unless a doubt says otherwise, by our optimiser, in which a learned potential only chooses the next point. Each energy is then a single point with a search for lower electronic states, magnetic ones included. The values in HSE06-D3(BJ), optB88-vdW and rev-vdW-DF2 are such single points on r²SCAN+rVV10's structures, and not those methods' own minima or saddles.", "search": "The structures were proposed by the potential PET-MAD (PET-MAD-S 1.6, learned from r²SCAN without spin), with D3(BJ) added. For binding, the whole precursor was dropped on the layer from up to 32 starts, and the lowest were briefly annealed with the layer. A reaction's own start counts as bound too, unless the potential's way in to it has a hump that would hinder it. A lower start behind such a hump is noted, or listed as a reaction if it binds by over 1.8 eV. Each search's energies count from the lowest, in DFT, of a few forms of the layer alone, among them any lower one that it had itself made. These reactions were searched, unless a note says otherwise: up to three sorts with the face itself, at the roomiest places that the layer leaves, and the likeliest of a few sorts of attack on the inhibitor. For each, the precursor was lowered into the layer from up to 32 starts, held with its bonds half made, and annealed. The lowest structures were climbed to saddles, or scanned along those bonds. Where the top was low, the precursor was also drawn back out by stages, to look for a higher point on its way in. DFT then converged the best path's top and its products, but didn't follow the path between them. A saddle has a negative curvature in DFT along the reacting bonds, and may have soft unstable motions besides. Where none was reached, the top is a structure that springs held, without the springs' energy, which can lie above or below the true saddle. Where the way in has a top too, the values are for the one whose free energy at 500 K is estimated to be higher, and each rate takes whichever is higher by its own method and temperature. A second learned potential also annealed some of the best structures, and its structure is used where DFT found that clearly lower. A lower pose or path, or another reaction altogether, may exist.", "warnings": "The optimiser's points go through the program's interface for dynamics, which can warn of a trajectory's energy whenever the search jumps to an unrelated structure. A real change of electronic state at a given structure shows against its single point, and is then listed as a doubt.", "states": "All of these are r²SCAN+rVV10's, unless a key names another method. An atom's number is its place in the cell, and a bonded neighbour is any atom within about 1.3 times the sum of the covalent radii, which at a saddle can be a mere contact. Energies count from the surface before the step, with any arriving gas far away. Atoms' moments are Hirshfeld's. A slab's gap and edges are those of the whole thin slab at its k-points, surface states and underside included, so they aren't the material's own. The dipole is the whole cell's, and is positive where its positive end is on top. The room above a site is the mean distance to the inhibitors' nearest heavy atom from points 1.5, 3 and 4.5 Å above it, each counted up to 6 Å. Positions are those of the precursor and the atoms that hold it, with the vacuum along +z.", "rates": "Rates are by transition-state theory, from each named method's energies on r²SCAN+rVV10's structures, with a value for each temperature. The spread is the range of the methods' logarithms. rev-vdW-DF2 and optB88-vdW are close kin, so their agreement shows little. Gases are ideal, with their translation, rigid rotation, symmetry number and spin. Calculated vibrations are r²SCAN+rVV10's harmonic ones, of the whole molecule and of the surface's light atoms that it engages. A small imaginary one counts as real, and any under 50 cm⁻¹ is raised to that. Vibrations from the clean face are r²SCAN+rVV10's harmonic ones for the same sort of state without the inhibitor, so they leave out any entropy that crowding takes. Estimated vibrations come from a rule of ours, which turns a gas's rigid motions into soft vibrations and is fitted to calculated ones, so their prefactors are only typical ones. On 919 calculated states, most of them outside that fit, it misses the free energy's thermal part by 12% on average (about 13-fold in a rate at 280 °C), and by far more with bulky ligands, so it's shifted to match a like calculated state where there is one. Every site is taken to cover 0.2 nm², to match the calculated one, to ignore its neighbours and to trap each molecule that strikes it while it's empty. Desorption follows from that by detailed balance. “At once” marks a constant over kT/h, about 10¹³ s⁻¹, where this theory fails and no spread is given. A reaction's rate is how fast an unreacted site is converted for good, if that were its only reaction. A product can fall back until its by-product leaves, or until a further step uses it up, which is assumed to take a second. Only the time that a site spends unreacted is counted, so a rate can exceed that step's. The rate includes the wait for a molecule, so it can't exceed the collisions, and methods that all reach that limit may still differ on the barrier. Tunnelling, other conformers and a weakly bound molecule's free gliding are left out, so the spread isn't the whole error. These are single steps on an ideal face, and not rates of growth."}, "known_errors": ["This method's transition states missed our check against measurements: r²SCAN+rVV10 put 18 of 19, mostly of small molecules on silicon and metals, lower against the gas than experiments do, and was off by 0.38 eV on average (76% of their mean size, or 3.7 decades in a rate at 250 °C), and rev-vdW-DF2 by 0.30 eV (59%). A second check judged r²SCAN+rVV10's mean errors by pass marks that we fixed beforehand. Its measurements are mostly of small molecules, and its desorptions mostly of weakly bound ones, near 200 K. The 55 free-energy barriers to desorption from metals were 22% off, mostly too high, which passes, but is no better than guessing one value for all (rev-vdW-DF2 was 30% off, mostly too low, and misses). Without Au and Ag r²SCAN+rVV10's error is 32%, which would miss. The 31 on bare oxides and graphite were 18% off, which passes (rev-vdW-DF2 was 29% off, and misses). The 20 prefactors of desorption were 1.5 decades off, mostly too high, which only just passes, but is no better than guessing one value for all. The 16 free-energy barriers to a first reaction on metals were 26% off, mostly too low, which misses (rev-vdW-DF2 was 26% off, mostly too low, and misses). The 14 free-energy barriers to a layer's decomposition on metals were 51% off, mostly too high, which misses, and is no better than guessing one value for all (rev-vdW-DF2 was 50% off, and misses). The worst was four times too high, in a perfect layer that left its fragments no free site, and 3 more layers gave no value. The 10 chances that a precursor reacts at a collision were 4.2 decades off, too high in 8, which misses, and is no better than guessing one value for all (rev-vdW-DF2 was 4.0 decades off, too high in 8, and misses). About half of those references are our estimates from the dose that saturates a face, whereas the calculation is for its best site. The 12 chances that H₂ or CH₄ reacts at a collision with a metal were 1.6 decades off, too high in 12, which passes (rev-vdW-DF2 was 1.0 decades off, too high in 10, and passes). The 43 full layers' densities were 27% off, which misses. On metals the outcome was right for 42 of 43 molecules that react on heating, and 18 of 27 that leave whole, which misses. Another 5 of its slowest cases hadn't ended. No rate was checked for a precursor of Mo, Ru or Hf, on a native oxide, or for any precursor on a layer.", "The layer is one packing in a small periodic cell, on an ideal slab, and a missing molecule repeats in every cell. A real layer has a range of gaps, and boundaries and dirt, and can spread aside to make room. A co-reactant can also change it, as by hydrolysing a silane's remaining ligands. So these numbers don't say whether a real film grows. No barrier in a layer has been checked against a measurement.", "Forty cases on layers were searched again, from another seed and with twice the effort. In r²SCAN+rVV10, 76 bound states moved by 0.06 eV on average (5% of the binding), and three were lower by 0.2 to 0.9 eV. 126 reactions' tops moved by 0.15 eV (13% of their mean distance from the gas's level): 12 were lower by 0.2 to 1.3 eV, and 14 higher by 0.2 to 1.0. So the fastest rate at 250 °C moved over a hundredfold on 17 of 75 faces. Both searches share their potentials and their rules for sites, and can miss the same path.", "Outside the rates, energies are electronic ones, extrapolated to no smearing, with no zero-point, thermal or entropy terms and no spin–orbit coupling. They hold for this slab and coverage, and the slab's size wasn't varied for this case.", "These are calculated steps on ideal slabs, and no forecast of whether or where a film grows, even where the methods agree. A rule that we built on such steps called 22 of 50 published cases of selective deposition rightly (44%), where always saying “no selectivity” gets 25.", "The Al₂O₃ slab isn't in its lowest form. The values here count from the slab as it was prepared, unless they say otherwise."], "doubts": ["This is one patch of 1.1 nm² of one glass, whose sites differ from each other and from other patches'."], "on_the_full_layer": {"the_layer_alone": {"room_above_the_roomiest_site_Å": 4.7, "gap_eV": {"r²SCAN+rVV10": 4.42, "HSE06-D3(BJ)": 5.19}, "band_edges_from_the_vacuum_eV": {"r²SCAN+rVV10": {"highest_filled": -7.1, "lowest_empty": -2.68}, "HSE06-D3(BJ)": {"highest_filled": -7.64, "lowest_empty": -2.45}}, "dipole_e_Å": -0.59}, "binding": {"value": {"quantity": "adsorption energy of the whole precursor, which is negative where it binds", "eV": {"r²SCAN+rVV10": -1.7, "HSE06-D3(BJ)": -1.76, "optB88-vdW": -1.75, "rev-vdW-DF2": -1.53}, "agreement": "The slab's 4 methods with dispersion agree on the sign, and span 0.23 eV, or 14% of r²SCAN+rVV10's value."}, "held_by": "bonding of its Mo to an inhibitor's N", "shortest_distances_Å": {"its Mo to an inhibitor's N": 2.22}, "height_of_its_Mo_above_the_undisturbed_layer's_highest_heavy_atom_Å": 1.1, "bader_charge_of_the_bound_molecule_e": -0.16}, "reactions": [{"sort": "scission of its Mo–Cl bond", "equation": "MoCl₅ → MoCl₄* + Cl*"}, {"sort": "exchange of its Cl with the face's O–H", "equation": "O–H* + MoCl₅ → O–MoCl₄* + HCl", "outcome": "DFT converged a saddle, which in the learned potential leads from the whole precursor to the products. On the way in between the inhibitors, the potential found no hump that lay above both its own top of the reaction and a level 1.1 eV under the gas.", "values": [{"quantity": "energy of the saddle, from the layer and the gas apart", "eV": {"r²SCAN+rVV10": -0.42, "HSE06-D3(BJ)": -0.51, "optB88-vdW": -0.5, "rev-vdW-DF2": -0.23}, "agreement": "The slab's 4 methods with dispersion agree on the sign, and span 0.28 eV, or 67% of r²SCAN+rVV10's value."}, {"quantity": "barrier, from the bound precursor to the saddle", "eV": {"r²SCAN+rVV10": 1.29, "HSE06-D3(BJ)": 1.25, "optB88-vdW": 1.26, "rev-vdW-DF2": 1.29}, "agreement": "The slab's 4 methods with dispersion span 0.04 eV, or 3% of r²SCAN+rVV10's value."}, {"quantity": "that top less the same reaction's on the clean face, each from its own reactants apart, in its own cell and at its own best site, which needn't be the same one", "eV": {"r²SCAN+rVV10": 0.9, "HSE06-D3(BJ)": 0.93, "optB88-vdW": 0.73, "rev-vdW-DF2": 0.78}, "agreement": "The slab's 4 methods with dispersion agree on the sign, and span 0.20 eV, or 22% of r²SCAN+rVV10's value."}, {"quantity": "reaction energy with all the products on the surface, from the layer and the gas apart", "eV": {"r²SCAN+rVV10": -1.31, "HSE06-D3(BJ)": -1.58, "optB88-vdW": -1.37, "rev-vdW-DF2": -1.07}, "agreement": "The slab's 4 methods with dispersion agree on the sign, and span 0.51 eV, or 39% of r²SCAN+rVV10's value."}, {"quantity": "reaction energy with its last product in the gas, from the layer and the gas apart", "eV": {"r²SCAN+rVV10": -0.94, "HSE06-D3(BJ)": -1.24, "optB88-vdW": -1.0, "rev-vdW-DF2": -0.77}, "agreement": "The slab's 4 methods with dispersion agree on the sign, and span 0.47 eV, or 50% of r²SCAN+rVV10's value."}], "states": [{"state": "the reaction's top", "energy_eV": -0.42, "lengths_Å": {"H102–Cl128": 1.49, "Mo127–O101": 1.89, "O101–H102": 1.29, "Mo127–Cl128": 2.69}, "height_of_its_Mo_above_the_undisturbed_layer's_highest_heavy_atom_Å": -0.3, "bonded_neighbours_Å": {"O101": "Al84 1.86, Mo127 1.89", "H102": "Cl128 1.49", "Mo127": "O101 1.89, Cl131 2.24, Cl132 2.26, Cl130 2.30, Cl129 2.42, Cl128 2.69", "Cl128": "H102 1.49, Mo127 2.69"}, "bader_charges_e": {"O101": -1.22, "H102": 0.51, "Mo127": 2.2, "Cl128": -0.52}, "moments_muB": {"cell": 1.0, "Mo127": 0.81}, "gap_eV": {"r²SCAN+rVV10": 0.98, "HSE06-D3(BJ)": 2.13}, "dipole_e_Å": -0.92}, {"state": "the products on the surface", "energy_eV": -1.31, "lengths_Å": {"H102–Cl128": 1.34, "Mo127–O101": 1.72, "O101–H102": 3.46, "Mo127–Cl128": 4.45}, "height_of_its_Mo_above_the_undisturbed_layer's_highest_heavy_atom_Å": -0.6, "bonded_neighbours_Å": {"O101": "Mo127 1.72, Al84 1.88", "H102": "Cl128 1.34", "Mo127": "O101 1.72, Cl130 2.28, Cl129 2.31, Cl131 2.32, Cl132 2.36", "Cl128": "H102 1.34, Al89 2.76"}, "bader_charges_e": {"O101": -1.05, "H102": 0.39, "Mo127": 2.22, "Cl128": -0.45}, "moments_muB": {"cell": 1.0, "Mo127": 0.79}, "gap_eV": {"r²SCAN+rVV10": 1.45, "HSE06-D3(BJ)": 2.63}, "dipole_e_Å": -0.85}, {"state": "the surface without what leaves", "energy_eV": -0.94, "lengths_Å": {"Mo127–O101": 1.73}, "height_of_its_Mo_above_the_undisturbed_layer's_highest_heavy_atom_Å": -0.6, "bonded_neighbours_Å": {"O101": "Mo127 1.73, Al84 1.85", "Mo127": "O101 1.73, Cl131 2.28, Cl130 2.28, Cl132 2.33, Cl129 2.38"}, "bader_charges_e": {"O101": -1.08, "Mo127": 2.22}, "moments_muB": {"cell": 1.0, "Mo127": 0.8}, "gap_eV": {"r²SCAN+rVV10": 1.57, "HSE06-D3(BJ)": 2.83}, "dipole_e_Å": -1.02}], "positions_Å": {"the reaction's top": "Al84 8.12 10.40 15.48; O101 8.51 9.33 16.95; H102 7.59 8.47 17.18; Mo127 9.08 9.13 18.74; Cl128 6.90 7.65 18.22; Cl129 10.51 7.24 18.24; Cl130 7.87 10.90 19.56; Cl131 10.94 10.39 18.70; Cl132 8.90 8.17 20.77"}}, {"sort": "an attack at the inhibitor's own N–H", "equation": "[C₂H₂N₃]H* + MoCl₅ → [C₂H₂N₃]MoCl₄* + HCl", "outcome": "DFT converged a saddle, which in the learned potential leads from the whole precursor to the products. On the way in between the inhibitors, the potential found no hump that lay above both its own top of the reaction and a level 1.1 eV under the gas.", "values": [{"quantity": "energy of the saddle, from the layer and the gas apart", "eV": {"r²SCAN+rVV10": 1.2, "HSE06-D3(BJ)": 1.23, "optB88-vdW": 1.0, "rev-vdW-DF2": 1.25}, "agreement": "The slab's 4 methods with dispersion agree on the sign, and span 0.25 eV, or 21% of r²SCAN+rVV10's value."}, {"quantity": "barrier, from the bound precursor to the saddle", "eV": {"r²SCAN+rVV10": 2.9, "HSE06-D3(BJ)": 2.99, "optB88-vdW": 2.75, "rev-vdW-DF2": 2.78}, "agreement": "The slab's 4 methods with dispersion span 0.24 eV, or 8% of r²SCAN+rVV10's value."}, {"quantity": "reaction energy with its last product in the gas, from the layer and the gas apart", "eV": {"r²SCAN+rVV10": 0.91, "HSE06-D3(BJ)": 0.85, "optB88-vdW": 0.69, "rev-vdW-DF2": 0.93}, "agreement": "The slab's 4 methods with dispersion agree on the sign, and span 0.24 eV, or 26% of r²SCAN+rVV10's value."}], "states": [{"state": "the reaction's top", "energy_eV": 1.2, "lengths_Å": {"H104–Cl128": 1.51, "Mo127–N110": 2.34, "N110–H104": 1.41, "Mo127–Cl128": 2.59}, "height_of_its_Mo_above_the_undisturbed_layer's_highest_heavy_atom_Å": 0.3, "bonded_neighbours_Å": {"H104": "Cl128 1.51", "N110": "C106 1.36, N109 1.39, Mo127 2.34", "Mo127": "Cl130 2.24, Cl132 2.25, Cl131 2.25, Cl129 2.26, Cl128 2.59, N110 2.34", "Cl128": "H104 1.51, Mo127 2.59"}, "bader_charges_e": {"H104": 0.47, "N110": -0.87, "Mo127": 2.11, "Cl128": -0.46}, "moments_muB": {"cell": 1.0, "Mo127": 0.82, "Cl132": 0.12}, "gap_eV": {"r²SCAN+rVV10": 0.37, "HSE06-D3(BJ)": 1.1}, "dipole_e_Å": -0.26}, {"state": "the surface without what leaves", "energy_eV": 0.91, "lengths_Å": {"Mo127–N110": 2.11}, "height_of_its_Mo_above_the_undisturbed_layer's_highest_heavy_atom_Å": -0.1, "bonded_neighbours_Å": {"N110": "C106 1.35, N109 1.38, Mo127 2.11", "Mo127": "N110 2.11, Cl130 2.20, Cl129 2.22, Cl131 2.24, Cl132 2.28"}, "bader_charges_e": {"N110": -0.82, "Mo127": 2.09}, "moments_muB": {"cell": 1.0, "Mo127": 0.83}, "gap_eV": {"r²SCAN+rVV10": 0.57, "HSE06-D3(BJ)": 1.23}, "dipole_e_Å": -0.27}], "notes_on_the_results": {"doubts": ["In DFT its products didn't keep the equation's bonds while they lay together on the surface, so only their energy apart is given."]}}], "rates": {"celsius": [250, 400, 550], "gas_pressure_Pa": 10, "log10_collisions_with_a_site_per_second": [4.1, 4.1, 4.0], "the_whole_molecule": {"vibrations": "estimated", "entropy_of_adsorption_J_per_mol_K_at_400_C_and_1_bar": -190, "desorption": {"log10_prefactor_per_second_at_400_C": 17.8, "arrhenius_activation_energy_eV_at_400_C": {"r²SCAN+rVV10": 1.7, "rev-vdW-DF2": 1.52, "optB88-vdW": 1.75, "HSE06-D3(BJ)": 1.75}, "log10_rate_constant_per_second": {"r²SCAN+rVV10": [1.4, 5.1, 7.4], "rev-vdW-DF2": [3.1, 6.4, 8.5], "optB88-vdW": [0.9, 4.7, 7.1], "HSE06-D3(BJ)": [0.9, 4.7, 7.1], "spread": [2.2, 1.7, 1.4]}}, "log10_share_of_sites_taken_if_it_did_not_react": {"r²SCAN+rVV10": [0.0, -1.0, -3.3], "rev-vdW-DF2": [0.0, -2.3, -4.4], "optB88-vdW": [0.0, -0.7, -3.0], "HSE06-D3(BJ)": [0.0, -0.7, -3.0], "spread": [0.0, 1.6, 1.4]}}, "reactions": [{"equation": "MoCl₅ → MoCl₄* + Cl*"}, {"equation": "O–H* + MoCl₅ → O–MoCl₄* + HCl", "vibrations": "calculated and from the clean face and estimated", "over_its_transition_state_from_the_bound_molecule": {"log10_prefactor_per_second_at_400_C": 13.2, "arrhenius_activation_energy_eV_at_400_C": {"r²SCAN+rVV10": 1.29, "rev-vdW-DF2": 1.3, "optB88-vdW": 1.26, "HSE06-D3(BJ)": 1.25}, "log10_rate_constant_per_second": {"r²SCAN+rVV10": [0.8, 3.5, 5.3], "rev-vdW-DF2": [0.7, 3.5, 5.3], "optB88-vdW": [1.1, 3.8, 5.5], "HSE06-D3(BJ)": [1.2, 3.8, 5.6], "spread": [0.5, 0.3, 0.3]}}, "log10_reverse_rate_constant_per_second": {"r²SCAN+rVV10": [4.2, 5.9, 7.0], "rev-vdW-DF2": [4.8, 6.3, 7.4], "optB88-vdW": [4.4, 6.0, 7.1], "HSE06-D3(BJ)": [2.6, 4.6, 6.0], "spread": [2.2, 1.7, 1.4]}, "desorption_of_its_by_product": {"log10_prefactor_per_second_at_400_C": 14.8, "arrhenius_activation_energy_eV_at_400_C": {"r²SCAN+rVV10": 0.27, "optB88-vdW": 0.28, "HSE06-D3(BJ)": 0.24}, "log10_rate_constant_per_second": {"r²SCAN+rVV10": [12.2, 12.8, 13.2], "rev-vdW-DF2": [12.8, "at once", "at once"], "optB88-vdW": [12.1, 12.7, 13.1], "HSE06-D3(BJ)": [12.5, 13.0, "at once"], "spread": [0.7, null, null]}}, "log10_chance_that_a_colliding_molecule_reacts_before_it_leaves": {"r²SCAN+rVV10": [-0.7, -1.6, -2.1], "rev-vdW-DF2": [-2.4, -2.9, -3.2], "optB88-vdW": [-0.2, -1.0, -1.6], "HSE06-D3(BJ)": [-0.2, -0.9, -1.5], "spread": [2.2, 2.0, 1.7]}, "log10_rate_per_site_per_second_if_it_were_the_only_reaction": {"r²SCAN+rVV10": [0.8, 2.5, 2.0], "rev-vdW-DF2": [0.7, 1.2, 0.9], "optB88-vdW": [1.1, 3.0, 2.5], "HSE06-D3(BJ)": [1.2, 3.1, 2.5], "spread": [0.5, 1.9, 1.6]}}, {"equation": "[C₂H₂N₃]H* + MoCl₅ → [C₂H₂N₃]MoCl₄* + HCl, where the inhibitor's group is in square brackets", "vibrations": "estimated", "over_its_transition_state_from_the_bound_molecule": {"log10_prefactor_per_second_at_400_C": 13.2, "log10_rate_constant_per_second": {"r²SCAN+rVV10": [-14.8, -8.6, -4.6], "rev-vdW-DF2": [-13.6, -7.7, -3.8], "optB88-vdW": [-13.3, -7.4, -3.7], "HSE06-D3(BJ)": [-15.6, -9.2, -5.1], "spread": [2.3, 1.8, 1.4]}}, "log10_rate_per_site_per_second_if_it_were_the_only_reaction": {"r²SCAN+rVV10": [-14.8, -9.6, -7.9], "rev-vdW-DF2": [-13.7, -10.0, -8.3], "optB88-vdW": [-13.3, -8.2, -6.7], "HSE06-D3(BJ)": [-15.6, -9.9, -8.1], "spread": [2.3, 1.8, 1.6]}}]}}, "on_the_layer_with_one_molecule_missing": {"the_layer_alone": {"room_above_the_roomiest_site_Å": 4.8, "gap_eV": {"r²SCAN+rVV10": 4.67, "HSE06-D3(BJ)": 5.72}, "band_edges_from_the_vacuum_eV": {"r²SCAN+rVV10": {"highest_filled": -6.79, "lowest_empty": -2.13}, "HSE06-D3(BJ)": {"highest_filled": -7.61, "lowest_empty": -1.89}}, "dipole_e_Å": -0.25}, "binding": {"value": {"quantity": "adsorption energy of the whole precursor, which is negative where it binds", "eV": {"r²SCAN+rVV10": -1.75, "HSE06-D3(BJ)": -1.89, "optB88-vdW": -1.84, "rev-vdW-DF2": -1.58}, "agreement": "The slab's 4 methods with dispersion agree on the sign, and span 0.31 eV, or 18% of r²SCAN+rVV10's value."}, "held_by": "bonding of its Mo to the face's O and hydrogen bonding of its Cl to the face's H", "shortest_distances_Å": {"its Cl to the face's H": 2.21, "its Mo to the face's O": 2.04}, "height_of_its_Mo_above_the_undisturbed_layer's_highest_heavy_atom_Å": -0.2, "bader_charge_of_the_bound_molecule_e": -0.19, "changes_among_the_surface's_own_bonds": "O70–Al84 parted"}, "reactions": [{"sort": "scission of its Mo–Cl bond", "equation": "MoCl₅ → MoCl₄* + Cl*"}, {"sort": "exchange of its Cl with the face's O–H", "equation": "O–H* + MoCl₅ → O–MoCl₄* + HCl", "outcome": "DFT converged a saddle, which in the learned potential leads from the whole precursor to the products. On the way in between the inhibitors, the potential found no hump that lay above both its own top of the reaction and a level 1.1 eV under the gas.", "values": [{"quantity": "energy of the saddle, from the layer and the gas apart", "eV": {"r²SCAN+rVV10": -1.2, "HSE06-D3(BJ)": -1.34, "optB88-vdW": -1.31, "rev-vdW-DF2": -1.04}, "agreement": "The slab's 4 methods with dispersion agree on the sign, and span 0.30 eV, or 25% of r²SCAN+rVV10's value."}, {"quantity": "barrier, from the bound precursor to the saddle", "eV": {"r²SCAN+rVV10": 0.55, "HSE06-D3(BJ)": 0.55, "optB88-vdW": 0.53, "rev-vdW-DF2": 0.54}, "agreement": "The slab's 4 methods with dispersion span 0.02 eV, or 4% of r²SCAN+rVV10's value."}, {"quantity": "that top less the same reaction's on the clean face, each from its own reactants apart, in its own cell and at its own best site, which needn't be the same one", "eV": {"r²SCAN+rVV10": 0.11, "HSE06-D3(BJ)": 0.1, "optB88-vdW": -0.08, "rev-vdW-DF2": -0.02}, "agreement": "The slab's 4 methods with dispersion disagree on the sign, and span 0.19 eV, or 173% of r²SCAN+rVV10's value."}, {"quantity": "reaction energy with all the products on the surface, from the layer and the gas apart", "eV": {"r²SCAN+rVV10": -2.16, "HSE06-D3(BJ)": -2.43, "optB88-vdW": -2.22, "rev-vdW-DF2": -1.92}, "agreement": "The slab's 4 methods with dispersion agree on the sign, and span 0.51 eV, or 24% of r²SCAN+rVV10's value."}, {"quantity": "reaction energy with its last product in the gas, from the layer and the gas apart", "eV": {"r²SCAN+rVV10": -1.59, "HSE06-D3(BJ)": -1.91, "optB88-vdW": -1.67, "rev-vdW-DF2": -1.45}, "agreement": "The slab's 4 methods with dispersion agree on the sign, and span 0.46 eV, or 29% of r²SCAN+rVV10's value."}], "states": [{"state": "the reaction's top", "energy_eV": -1.2, "lengths_Å": {"H106–Cl123": 1.63, "Mo122–O105": 1.88, "O105–H106": 1.12, "Mo122–Cl123": 3.1}, "height_of_its_Mo_above_the_undisturbed_layer's_highest_heavy_atom_Å": -0.6, "bonded_neighbours_Å": {"O105": "H106 1.12, Mo122 1.88, Al73 1.98", "H106": "O105 1.12, Cl123 1.63", "Mo122": "O105 1.88, Cl127 2.23, Cl126 2.24, Cl125 2.32, Cl124 2.34", "Cl123": "H106 1.63"}, "bader_charges_e": {"O105": -1.21, "H106": 0.56, "Mo122": 2.2, "Cl123": -0.64}, "moments_muB": {"cell": 1.0, "Mo122": 0.79}, "gap_eV": {"r²SCAN+rVV10": 0.87, "HSE06-D3(BJ)": 2.05}, "dipole_e_Å": -0.79}, {"state": "the products on the surface", "energy_eV": -2.16, "lengths_Å": {"H106–Cl123": 1.33, "Mo122–O105": 1.71, "O105–H106": 2.76, "Mo122–Cl123": 4.02}, "height_of_its_Mo_above_the_undisturbed_layer's_highest_heavy_atom_Å": -0.7, "bonded_neighbours_Å": {"O105": "Mo122 1.71, Al73 2.01", "H106": "Cl123 1.33", "Mo122": "O105 1.71, Cl125 2.28, Cl124 2.31, Cl126 2.32, Cl127 2.38", "Cl123": "H106 1.33"}, "bader_charges_e": {"O105": -1.0, "H106": 0.38, "Mo122": 2.21, "Cl123": -0.42}, "moments_muB": {"cell": 1.0, "Mo122": 0.8}, "gap_eV": {"r²SCAN+rVV10": 1.58, "HSE06-D3(BJ)": 2.85}, "dipole_e_Å": -0.83}, {"state": "the surface without what leaves", "energy_eV": -1.59, "lengths_Å": {"Mo122–O105": 1.72}, "height_of_its_Mo_above_the_undisturbed_layer's_highest_heavy_atom_Å": -0.7, "bonded_neighbours_Å": {"O105": "Mo122 1.72, Al73 1.95", "Mo122": "O105 1.72, Cl127 2.30, Cl126 2.31, Cl125 2.32, Cl124 2.34"}, "bader_charges_e": {"O105": -1.05, "Mo122": 2.22}, "moments_muB": {"cell": 1.0, "Mo122": 0.79}, "gap_eV": {"r²SCAN+rVV10": 1.48, "HSE06-D3(BJ)": 2.75}, "dipole_e_Å": -0.98}], "positions_Å": {"the reaction's top": "Al73 2.86 8.36 14.85; O105 3.04 8.45 16.82; H106 2.31 9.17 17.26; Mo122 3.20 7.35 18.35; Cl123 1.19 9.71 18.32; Cl124 5.02 8.65 19.03; Cl125 1.41 6.06 17.65; Cl126 4.58 5.63 17.97; Cl127 2.51 7.22 20.47"}}, {"sort": "an attack at the inhibitor's own N–H", "equation": "[C₂H₂N₃]H* + MoCl₅ → [C₂H₂N₃]MoCl₄* + HCl", "outcome": "DFT converged a saddle. On the way in between the inhibitors, the potential found no hump that lay above both its own top of the reaction and a level 1.1 eV under the gas.", "doubts": ["Some of these results are doubtful; see the notes after them."], "values": [{"quantity": "energy of the saddle, from the layer and the gas apart", "eV": {"r²SCAN+rVV10": 1.33, "HSE06-D3(BJ)": 1.41, "optB88-vdW": 1.17, "rev-vdW-DF2": 1.41}, "agreement": "The slab's 4 methods with dispersion agree on the sign, and span 0.24 eV, or 18% of r²SCAN+rVV10's value."}, {"quantity": "barrier, from the bound precursor to the saddle", "eV": {"r²SCAN+rVV10": 3.08, "HSE06-D3(BJ)": 3.3, "optB88-vdW": 3.01, "rev-vdW-DF2": 2.98}, "agreement": "The slab's 4 methods with dispersion span 0.32 eV, or 10% of r²SCAN+rVV10's value."}, {"quantity": "reaction energy with its last product in the gas, from the layer and the gas apart", "eV": {"r²SCAN+rVV10": 1.08, "HSE06-D3(BJ)": 1.05, "optB88-vdW": 0.88, "rev-vdW-DF2": 1.1}, "agreement": "The slab's 4 methods with dispersion agree on the sign, and span 0.22 eV, or 20% of r²SCAN+rVV10's value."}], "states": [{"state": "the reaction's top", "energy_eV": 1.33, "lengths_Å": {"H104–Cl123": 1.45, "Mo122–N112": 2.27, "N112–H104": 1.5, "Mo122–Cl123": 2.67}, "height_of_its_Mo_above_the_undisturbed_layer's_highest_heavy_atom_Å": 0.5, "bonded_neighbours_Å": {"H104": "Cl123 1.45", "N112": "C108 1.37, N111 1.39, Mo122 2.27", "Mo122": "Cl127 2.23, Cl124 2.24, Cl125 2.27, Cl126 2.27, Cl123 2.67, N112 2.27", "Cl123": "H104 1.45, Mo122 2.67"}, "bader_charges_e": {"H104": 0.46, "N112": -0.88, "Mo122": 2.1, "Cl123": -0.46}, "moments_muB": {"cell": 1.0, "Mo122": 0.84, "Cl126": 0.11}, "gap_eV": {"r²SCAN+rVV10": 0.16, "HSE06-D3(BJ)": 1.03}, "dipole_e_Å": 0.05}, {"state": "the surface without what leaves", "energy_eV": 1.08, "lengths_Å": {"Mo122–N112": 2.09}, "height_of_its_Mo_above_the_undisturbed_layer's_highest_heavy_atom_Å": -0.1, "bonded_neighbours_Å": {"N112": "C108 1.36, N111 1.38, Mo122 2.09", "Mo122": "N112 2.09, Cl124 2.20, Cl127 2.23, Cl125 2.24, Cl126 2.30"}, "bader_charges_e": {"N112": -0.81, "Mo122": 2.08}, "moments_muB": {"cell": 1.0, "Mo122": 0.86}, "gap_eV": {"r²SCAN+rVV10": 0.46, "HSE06-D3(BJ)": 1.22}, "dipole_e_Å": 0.0}], "notes_on_the_results": {"doubts": ["Its saddle wasn't followed down to the reactants and the products.", "In the learned potential its products didn't keep the equation's bonds while they lay together on the surface, so only their energy apart is given."]}}], "rates": {"celsius": [250, 400, 550], "gas_pressure_Pa": 10, "log10_collisions_with_a_site_per_second": [4.1, 4.1, 4.0], "the_whole_molecule": {"vibrations": "estimated", "entropy_of_adsorption_J_per_mol_K_at_400_C_and_1_bar": -196, "desorption": {"log10_prefactor_per_second_at_400_C": 18.1, "arrhenius_activation_energy_eV_at_400_C": {"r²SCAN+rVV10": 1.72, "rev-vdW-DF2": 1.55, "optB88-vdW": 1.81, "HSE06-D3(BJ)": 1.87}, "log10_rate_constant_per_second": {"r²SCAN+rVV10": [1.5, 5.2, 7.6], "rev-vdW-DF2": [3.2, 6.5, 8.6], "optB88-vdW": [0.6, 4.5, 7.0], "HSE06-D3(BJ)": [0.1, 4.1, 6.7], "spread": [3.1, 2.4, 1.9]}}, "log10_share_of_sites_taken_if_it_did_not_react": {"r²SCAN+rVV10": [0.0, -1.2, -3.5], "rev-vdW-DF2": [0.0, -2.4, -4.6], "optB88-vdW": [0.0, -0.6, -2.9], "HSE06-D3(BJ)": [0.0, -0.3, -2.6], "spread": [0.0, 2.1, 2.0]}}, "reactions": [{"equation": "O–H* + MoCl₅ → O–MoCl₄* + HCl", "vibrations": "calculated and from the clean face and estimated", "over_its_transition_state_from_the_bound_molecule": {"log10_prefactor_per_second_at_400_C": 13.2, "arrhenius_activation_energy_eV_at_400_C": {"r²SCAN+rVV10": 0.55, "rev-vdW-DF2": 0.55, "optB88-vdW": 0.53, "HSE06-D3(BJ)": 0.56}, "log10_rate_constant_per_second": {"r²SCAN+rVV10": [7.9, 9.1, 9.8], "rev-vdW-DF2": [8.0, 9.1, 9.9], "optB88-vdW": [8.1, 9.2, 9.9], "HSE06-D3(BJ)": [7.8, 9.0, 9.8], "spread": [0.3, 0.2, 0.1]}}, "log10_reverse_rate_constant_per_second": {"r²SCAN+rVV10": [3.1, 5.0, 6.2], "rev-vdW-DF2": [3.7, 5.5, 6.6], "optB88-vdW": [3.5, 5.3, 6.4], "HSE06-D3(BJ)": [1.8, 4.0, 5.4], "spread": [1.9, 1.5, 1.2]}, "desorption_of_its_by_product": {"log10_prefactor_per_second_at_400_C": 14.8, "arrhenius_activation_energy_eV_at_400_C": {"r²SCAN+rVV10": 0.47, "rev-vdW-DF2": 0.38, "optB88-vdW": 0.46, "HSE06-D3(BJ)": 0.42}, "log10_rate_constant_per_second": {"r²SCAN+rVV10": [10.3, 11.4, 12.0], "rev-vdW-DF2": [11.1, 12.0, 12.5], "optB88-vdW": [10.4, 11.4, 12.0], "HSE06-D3(BJ)": [10.7, 11.7, 12.2], "spread": [0.8, 0.6, 0.5]}}, "log10_chance_that_a_colliding_molecule_reacts_before_it_leaves": {"r²SCAN+rVV10": [0.0, 0.0, 0.0], "rev-vdW-DF2": [0.0, 0.0, 0.0], "optB88-vdW": [0.0, 0.0, 0.0], "HSE06-D3(BJ)": [0.0, 0.0, 0.0], "spread": [0.0, 0.0, 0.0]}, "log10_rate_per_site_per_second_if_it_were_the_only_reaction": {"r²SCAN+rVV10": [4.1, 4.1, 4.0], "rev-vdW-DF2": [4.1, 4.1, 4.0], "optB88-vdW": [4.1, 4.1, 4.0], "HSE06-D3(BJ)": [4.1, 4.1, 4.0], "spread": [0.0, 0.0, 0.0]}}, {"equation": "[C₂H₂N₃]H* + MoCl₅ → [C₂H₂N₃]MoCl₄* + HCl, where the inhibitor's group is in square brackets", "vibrations": "estimated", "over_its_transition_state_from_the_bound_molecule": {"log10_prefactor_per_second_at_400_C": 13.2, "log10_rate_constant_per_second": {"r²SCAN+rVV10": [-16.5, -9.9, -5.7], "rev-vdW-DF2": [-15.6, -9.2, -5.1], "optB88-vdW": [-15.8, -9.3, -5.2], "HSE06-D3(BJ)": [-18.6, -11.6, -7.0], "spread": [3.0, 2.4, 1.9]}}, "log10_rate_per_site_per_second_if_it_were_the_only_reaction": {"r²SCAN+rVV10": [-16.5, -11.0, -9.2], "rev-vdW-DF2": [-15.6, -11.6, -9.7], "optB88-vdW": [-15.8, -9.9, -8.2], "HSE06-D3(BJ)": [-18.6, -11.9, -9.7], "spread": [3.0, 2.0, 1.5]}}]}}, "run_times": ["annealing of the layer with the learned potential PET-MAD and D3(BJ), 2 runs (121 to 126 atoms): 228 to 253 s each on 16 vCPUs (Intel Xeon).", "search for the precursor's poses on the layer with the learned potential PET-MAD and D3(BJ), 2 runs (127 to 132 atoms): 744 to 886 s each on 16 vCPUs (AMD EPYC).", "search for the precursor's reaction in the layer with the learned potential PET-MAD and D3(BJ), 6 runs (127 to 132 atoms): 1,881 to 4,281 s each on 16 vCPUs (AMD EPYC).", "r²SCAN+rVV10 relaxation of a molecule in the DFT code, with the learned potential PET-MAD choosing the steps, 2 runs (2 to 6 atoms): 15 to 104 s each on 8 vCPUs (AMD EPYC).", "r²SCAN+rVV10 single point of a molecule in the DFT code, with a search for lower electronic states, 2 runs (2 to 6 atoms): 16 to 59 s each on 8 vCPUs (AMD EPYC).", "r²SCAN+rVV10 relaxation, with the learned potential PET-MAD choosing the steps, 19 runs (121 to 132 atoms): 23 to 818 s each on 16 vCPUs (AMD EPYC, Intel Xeon).", "anneals by molecular dynamics, and relaxations with a learned potential, and not DFT, 8 runs (127 to 132 atoms): 132 to 196 s each on one shared H100.", "r²SCAN+rVV10 single point, with a search for lower electronic states, 18 runs (121 to 132 atoms): 44 to 408 s each on 16 vCPUs (AMD EPYC, Intel Xeon).", "r²SCAN+rVV10 search for a saddle in the DFT code, with the learned potential PET-MAD choosing the steps, 8 runs (127 to 132 atoms): 184 to 2,309 s each on 16 vCPUs (AMD EPYC, Intel Xeon).", "r²SCAN+rVV10 held relaxation, with the learned potential PET-MAD choosing the steps (132 atoms): 399 s on 16 vCPUs (Intel Xeon).", "rev-vdW-DF2 single point, with a search for lower electronic states, 2 runs (121 to 126 atoms): 37 to 98 s each on 16 vCPUs (AMD EPYC, Intel Xeon).", "optB88-vdW single point, with a search for lower electronic states, 2 runs (121 to 126 atoms): 45 to 46 s each on 16 vCPUs (AMD EPYC).", "HSE06-D3(BJ) single point, with a search for lower electronic states, 2 runs (121 to 126 atoms): 419 to 470 s each on 16 vCPUs (Intel Xeon).", "rev-vdW-DF2 single point of a molecule in the DFT code, with a search for lower electronic states, 2 runs (2 to 6 atoms): 15 to 35 s each on 8 vCPUs (AMD EPYC).", "optB88-vdW single point of a molecule in the DFT code, with a search for lower electronic states, 2 runs (2 to 6 atoms): 11 to 36 s each on 8 vCPUs (AMD EPYC).", "HSE06-D3(BJ) single point of a molecule in the DFT code, with a search for lower electronic states (6 atoms): 16 s on one H200.", "HSE06-D3(BJ) single point of a molecule in the DFT code, with a search for lower electronic states (2 atoms): 14 s on 8 vCPUs (AMD EPYC).", "rev-vdW-DF2 single points on 10 structures in the DFT code, with a search for lower electronic states (132 atoms): 734 s on 16 vCPUs (AMD EPYC).", "optB88-vdW single points on 10 structures in the DFT code, with a search for lower electronic states (132 atoms): 2,577 s on 16 vCPUs (Intel Xeon).", "HSE06-D3(BJ) single points on 10 structures in the DFT code, with a search for lower electronic states (132 atoms): 6,982 s on 16 vCPUs (Intel Xeon).", "r²SCAN+rVV10 force constants by finite differences in the DFT code, 4 runs (121 to 132 atoms): 112 to 805 s each on 16 vCPUs (AMD EPYC).", "r²SCAN+rVV10 force constants by finite differences in the DFT code (6 atoms): 446 s on 8 vCPUs (AMD EPYC).", "rev-vdW-DF2 single points on 6 structures in the DFT code, with a search for lower electronic states (127 atoms): 354 s on 16 vCPUs (AMD EPYC).", "optB88-vdW single points on 6 structures in the DFT code, with a search for lower electronic states (127 atoms): 394 s on 16 vCPUs (AMD EPYC).", "HSE06-D3(BJ) single points on 6 structures in the DFT code, with a search for lower electronic states (127 atoms): 1,853 s on 16 vCPUs (AMD EPYC)."]}